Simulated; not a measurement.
{"formula": "BiMg2O4", "space_group": "C2/m", "property": "Bader charges", "method": {"name": "r²SCAN, with Bader's analysis of the density", "program": "our DFT code", "known_error": "In our tests on over 100 crystals, our DFT code's and VASP's mean charges of an element differed by 0.01 e in the median, and by about 0.3 e at most, in perchlorates, where our DFT code's match a calculation with all the electrons."}, "notes": ["Sites are numbered by element in the order of the structure's list, and are given only where an element's atoms differ by 0.05 e or more.", "A Bader charge is not an oxidation state: in a salt it's usually smaller, and in an alloy it also counts how the atoms share the space.", "Our own script averages the atoms' charges, and gives any maximum of the density on a bond between two like atoms of a non-metal or metalloid to those atoms.", "Electrons between the atoms, as in an electride, count as an atom's unless the density has a maximum there.", "The values leave out spin–orbit coupling."], "caution": "The crystal's structure or ground state is in some doubt; see the notes after the results.", "values": {"mean_charges_e": {"Bi": 2.21, "Mg": 1.75, "O": -1.42}, "charges_of_unlike_sites_e": {"O1": -1.5, "O2": -1.35}, "mean_basin_volumes_Å3": {"Bi": 16.8, "Mg": 5.0, "O": 18.0}}, "structure": {"cell": {"a": 10.926, "b": 3.578, "c": 5.267, "beta": 105.17}, "sites": [["Bi", "2a", 0, 0, 0], ["Mg", "4i", 0.3567, 0, 0.4915], ["O", "4i", 0.1652, 0, 0.3487], ["O", "4i", 0.4506, 0, 0.2155]], "relaxed_in": "r²SCAN", "starting_structure": "a calculated one from the Alexandria database"}, "ground_state": {"method": "r²SCAN", "program": "our DFT code", "energy_above_hull_meV_per_atom": 120, "magnetic_order": "none"}, "notes_on_the_results": {"notes": ["The remaining notes are on the crystal's structure and ground state.", "Another structure of this formula, one from OQMD in space group Fd-3m, lies 61 meV per atom below the crystal.", "By the formula's charges, its Bi has a partly filled s shell, so in the real crystal those ions may split into two valences and open a gap. In our tests BaBiO₃, SrBiO₃ and BiO₂ were metals with one Bi site, but had gaps in lower forms with two."]}, "run_times": {"this_property": ["Our DFT code, r²SCAN single point with Bader charges (7 atoms, 1,024 k-points): 9 s on 16 vCPUs (AMD EPYC)."]}}